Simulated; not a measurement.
{"formula": "HfTi3Se", "space_group": "Pnma", "property": "orbital make-up of the electronic states", "method": {"name": "r²SCAN, with Löwdin's projections of the states", "program": "our DFT code", "known_error": "In our tests on 61 crystals, our DFT code and VASP agreed within 0.05 eV on a centre and 1 point on a share nine times in ten, but another choice of orbitals often changes a share by 10 to 60% of itself, and typically moves a centre by 0.1 eV, or by 0.3 for an early metal's d and 0.7 for a metal's p."}, "notes": ["Our DFT code projects the states on free atoms' orbitals, made orthogonal by Löwdin's method, and our own script averages over energy, so counts and shares are approximate.", "A shell's centre is the mean energy of the middle 80% of its filled states, over all its element's atoms, and its marks are the means around their 10% and 90% points. Its count includes its share of the bonds, so a formally empty shell has one too.", "Energies are from the Fermi level, and states are counted down to −17 eV. A shell may have gaps between its marks, so its centre is a mean and needn't be a level. Weight in a distant band can pull a mark far out, and the centre too.", "Densities of states are of both spins, and are converged to about 5%, except beside narrow peaks and in dips. Those at the Fermi level are averaged over about 0.1 eV, so beside a steep edge they take in its tail.", "The rest of the states lies in shells that aren't named, such as most elements' outer s, or in no orbital, as between the atoms. Most metals' empty p shells aren't projected on, so their neighbours' counts and shares take in part of that weight.", "These states are calculated without spin–orbit coupling, which would split Hf 5d and Se 4p.", "The remaining notes are on the crystal's structure and ground state.", "r²SCAN can give a metal moments that are too large, or that the real one lacks, and can choose the wrong order."], "caution": "The crystal's structure or ground state is in some doubt; see the notes after the results.", "values": {"filled_shells": {"Hf 5d": {"electrons_per_atom": 3.1, "centre_eV": -1.54, "lower_mark_eV": -4.9, "upper_mark_eV": -0.3}, "Ti 3d": {"electrons_per_atom": 3.0, "centre_eV": -1.28, "lower_mark_eV": -4.3, "upper_mark_eV": -0.3}, "Se 4p": {"electrons_per_atom": 4.5, "centre_eV": -5.96, "lower_mark_eV": -7.1, "upper_mark_eV": -3.5}}, "states_at_the_fermi_level_per_eV_per_atom": 0.78, "mean_states_per_eV_per_atom_in_ranges_from_the_fermi_level": {"−1.5 to 0 eV": 1.13, "−0.3 to 0 eV": 0.95, "0 to 0.3 eV": 0.84, "0 to 1.5 eV": 0.84}, "shares_at_the_fermi_level_percent": {"Ti 3d": 73, "Hf 5d": 17, "Se 4p": 1, "the rest": 9}, "states_at_the_fermi_level_per_eV_per_atom_of_its_element": {"Hf 5d": 0.66, "Ti 3d": 0.95, "Se 4p": 0.043}}, "structure": {"cell": {"a": 8.711, "b": 3.428, "c": 11.802}, "sites": [["Hf", "4c", 0.1554, 0.25, 0.0027], ["Ti", "4c", 0.0626, 0.25, 0.4158], ["Ti", "4c", 0.3291, 0.25, 0.2931], ["Ti", "4c", 0.4244, 0.25, 0.7194], ["Se", "4c", 0.1523, 0.25, 0.6275]], "relaxed_in": "r²SCAN", "starting_structure": "a calculated one from the Alexandria database"}, "ground_state": {"method": "r²SCAN", "program": "our DFT code", "energy_above_hull_meV_per_atom": 50, "magnetic_order": "antiferromagnetic"}, "notes_on_the_results": {"notes": ["Within 1.5 eV of the Fermi level the density of states, per eV and atom and averaged over about 0.1 eV, is highest (1.36) at −1.05 eV. It stays above half of that from −2.08 to +0.68 eV, which reaches beyond those 1.5 eV. Within 1.5 eV of the Fermi level it is lowest (0.62) at +0.90 eV.", "The remaining notes are on the crystal's structure and ground state.", "In its magnetic order, a distortion shifts atoms by up to 0.01 Å, which is averaged out in the structure that is given."]}, "run_times": {"this_property": ["Our DFT code, r²SCAN single point with density of states (40 atoms, 60 k-points, 480-point k-mesh for the density of states, spin-polarised): 29 min on 16 vCPUs (Intel Xeon)."]}}